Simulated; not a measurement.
{"property": "core-level binding energies and their shifts (XPS)", "surface": "amorphous Al₂O₃ with 7.2 F per nm²", "species": "HNMe2 (dimethylamine), adsorbed whole. Its N is bonded to 1 Al of the surface.", "structure_from": "r²SCAN+rVV10 in our DFT code relaxed it, after a search with a learned potential. It's the lowest structure found in which the adsorbate stays whole, and its reactions, which may lead lower, weren't searched for. In that functional it lies at -2.06 eV from the clean slab and the free adsorbate.", "series": ["Core levels after adsorption of HNMe2 on amorphous Al₂O₃, changing how the surface is ended"], "slab": "The slab was cut from a glass that the learned potential PET-MAD-S 1.6 quenched from the melt, and that r²SCAN+rVV10 relaxed to zero stress. Its lower part is held, and carries three split water molecules. That potential placed the water, and annealed the slab, and r²SCAN+rVV10 then chose among several forms. The top's F atoms took the places of the hydroxyls from four split water molecules. Here its cell has 36 Al, 53 O, 8 F, 13 H, 2 C and N in all, on 1.11 nm², which makes 0.90 of the added species per nm². This is one patch of 1.1 nm² of one glass, whose sites differ from each other and from other patches'. The clean face is metastable, as a rearranged form of a slab of 103 atoms lies about 1.2 eV lower in r²SCAN+rVV10.", "definition": "A binding energy is the energy that takes one electron out of that atom's core shell, with the other electrons relaxed and the nuclei held, as in the main line of an X-ray photoelectron spectrum (XPS). It counts from the clean face's vacuum level, with the substrate's own lines held where they are on the clean face, as spectra are aligned in practice. A measured spectrum counts from the sample's Fermi level, and so lies several eV lower, so it's the distances between the lines here, the substrate's included, that compare with one. A shift is this line less the other, so that a positive one is a higher binding energy. Its initial-state part is the change in the depth of the shell's Kohn–Sham level without a hole, and its final-state part is the rest, which is negative where the hole is better screened. Satellites, multiplets and vibrations are left out.", "method": "Plane-wave PAW DFT in VASP 6.6.1, in r²SCAN, HSE06 and PBEsol, all on that one structure, with a cutoff of 450 eV, real-space projectors, Gaussian smearing of 0.05 eV, the Γ point, and the Coulomb kernel cut off across the vacuum. The PAW files are Al_GW, O, F, H, C and N_GW. Each energy is the difference of two self-consistent total energies, with and without the hole (ΔSCF). The hole is spherical and has no spin, and the rest of the core is frozen. The runs have no spin. The electron leaves the slab. Our own classical correction turns the thin slab, with a hole in every cell, into a thick solid with one hole. It treats the hole as a charge in a layered dielectric (after Komsa and Pasquarello, Phys. Rev. Lett. 110, 095505, 2013), whose permittivity is the slab's own answer to a field in r²SCAN. With a hole the bands' fillings are held, with few or no empty bands, so VASP's warnings of too few bands and of their order are expected. The energy is minimised until a step gains under 3 meV, or for at most 16 steps (twice, if those still gain over 30), in PBEsol from the ground state's orbitals, and then in each other functional from the last one's. That aims at the state which grows out of the ground state, though where the hole pulls an empty level down, electrons can drift into it. Charges are Bader's, from critic2, and count the hole's own. They're only a rough guide to a shift, since a hole makes its atom's basin swell, and the border between two atoms of one element moves easily. So a species' gain of Bader electrons overstates what the hole draws from the slab, most of all where its atom is bonded to the surface. A bond here is a distance within about 0.4 Å of the sum of two covalent radii.", "scale": "The calculation gives only differences, so each functional is made to match one measured line of each element, which no shift depends on: N 1s at 405.52 eV in NH3 gas (as given by Jana and Herbert, 2023); C 1s at 290.84 eV in CH4 gas (as given by Wang and Chong, 2025); Al 2p3/2 at 72.7 eV from the Fermi level in aluminium (as given by Preobrajenski et al., 2021), with HSE06 made to match r²SCAN on AlCl3 gas instead; O 1s at 539.9 eV in H2O gas (as given by Ozaki et al., 2016). ", "known_errors": "Our lab check was on OH, water and small molecules on oxides, half of them on TiO₂. r²SCAN missed 14 measured shifts between two lines of one element in one sample by 0.30 eV on average, or 11% of their mean size (HSE06 by 0.31 eV and PBEsol by 0.29 eV), and by 1.1 at most, and had the right sign in 14 of the 14 of 0.2 eV or more. It missed 4 distances between lines of unlike elements by 0.34 eV on average, or 0.16% (HSE06 by 0.26 eV and PBEsol by 0.53 eV), and by 0.5 at most. That met our own marks. It had no case like this one, with such a species on this sort of substrate, so these values' errors may be larger. The scale of Al is set in a metallic crystal, and carries over to other materials less well. On such scales r²SCAN's binding energies of gases were off from measurements by -0.1 to +0.1 eV for Sn, -1.2 to -0.3 eV for Ti, -1.1 to -0.3 eV for Cr, +0.3 to +0.4 eV for Fe and +0.2 to +0.9 eV for Co (at most 0.3%), and no other element was tested. A distance between such a line and another element's has that error too, and shifts between like compounds should be surer. On the molecules by which we chose the PAW files, r²SCAN's shifts differed on average from those of all-electron PySCF, whose whole core relaxes, by 0.04 eV for N (1%; 8 molecules; 0.02 eV in the final-state part alone), 0.05 eV for C (1%; 10 molecules; 0.03 eV in the final-state part alone), 0.15 eV for Al (6%; 6 molecules; 0.09 eV in the final-state part alone) and 0.03 eV for O (2%; 8 molecules; 0.05 eV in the final-state part alone). In tests on a few insulators and semiconductors, a line moved by 0.03 eV on average and 0.16 at most with the holes twice as far apart, at the same coverage (21 holes, in PBEsol); by 0.03 eV on average and 0.10 at most with a thicker slab (9 holes, in PBEsol); by 0.01 eV on average and 0.08 at most with a finer k-mesh (15 holes, in PBEsol); by 0.03 eV on average and 0.13 at most with a cutoff of 600 eV and exact projectors (9 holes, in r²SCAN). Between our thin slabs of one compound, the distance of the substrate's own lines from each other varies by up to about 0.4 eV (0.7 in SrTiO₃). No shift of a surface species from a free molecule was checked against measurements, and such a one also has the error of the face's vacuum level. The lines are for this coverage, and include the field of the species in the other cells. In three PBEsol tests outside metals, a quarter of the coverage moved a line by 0.14 to 0.37 eV, or 14 to 27% of the species' change to the vacuum level. A line also depends on its structure: bonds 0.02 Å shorter moved one molecule's Hf 4f by 0.22 eV.", "substrate": {"about": "Its own lines are of a hole on one atom near the clean slab's middle, which is only 5 Å under its outermost atoms, moved by their initial-state shifts to the mean of that element's atoms there.", "binding_energy_eV": {"Al 2p3/2": {"r²SCAN": 81.18, "HSE06": 81.2, "PBEsol": 80.92}, "O 1s": {"r²SCAN": 537.72, "HSE06": 537.72, "PBEsol": 537.74}}, "standard_deviation_of_those_atoms'_levels_in_r²SCAN_eV": {"Al": 0.41, "O": 0.36}, "electronic_permittivity_in_the_slab's_middle_in_r²SCAN": 2.7, "change_of_the_vacuum_level_from_the_clean_face's_in_r²SCAN_eV": -1.1}, "lines": [{"line": "N 1s", "atom": "N1", "which_is": "N in HNMe2, bonded to H and 2 C, and to Al of the surface", "atoms_like_it_with_itself": 1, "bond_lengths_ang": {"H": [1.02], "C": [1.48, 1.49], "surface Al": [2.01]}, "height_over_the_clean_face's_outermost_heavy_atom_ang": 0.3, "binding_energy_eV": {"r²SCAN": 407.23, "HSE06": 407.33, "PBEsol": 407.27}, "shifts": [{"from": "free HNMe2's N bonded to H and 2 C", "eV": {"r²SCAN": 2.37, "HSE06": 2.45, "PBEsol": 2.31}, "initial-state_part_in_r²SCAN_eV": 3.44, "final-state_part_in_r²SCAN_eV": -1.07}], "in_r²SCAN": {"bader_charge_without_and_with_the_hole_e": [-1.29, -1.24], "species'_gain_of_bader_electrons_with_the_hole": 0.11, "correction_for_the_hole's_images_already_included_eV": 3.04}}, {"line": "C 1s", "atom": "C2", "which_is": "C in HNMe2, bonded to 3 H and N", "atoms_like_it_with_itself": 2, "bond_lengths_ang": {"H": [1.09, 1.09, 1.09], "N": [1.49]}, "height_over_the_clean_face's_outermost_heavy_atom_ang": 0.7, "binding_energy_eV": {"r²SCAN": 292.45, "HSE06": 292.5, "PBEsol": 292.38}, "shifts": [{"from": "free HNMe2's C bonded to 3 H and N", "eV": {"r²SCAN": 1.05, "HSE06": 1.08, "PBEsol": 0.97}, "initial-state_part_in_r²SCAN_eV": 1.93, "final-state_part_in_r²SCAN_eV": -0.88}], "in_r²SCAN": {"bader_charge_without_and_with_the_hole_e": [0.26, -0.81], "species'_gain_of_bader_electrons_with_the_hole": 0.08, "range_of_the_like_atoms'_initial-state_shifts_from_this_one_eV": [0.0, 0.15], "correction_for_the_hole's_images_already_included_eV": 3.09}}, {"line": "Al 2p3/2", "atom": "Al3", "which_is": "surface Al bonded to F and 4 O, and to N of the species", "atoms_like_it_with_itself": 1, "bond_lengths_ang": {"F": [1.84], "O": [1.84, 1.89, 1.93, 2.17], "species N": [2.01]}, "height_over_the_clean_face's_outermost_heavy_atom_ang": -1.7, "binding_energy_eV": {"r²SCAN": 81.59, "HSE06": 81.58, "PBEsol": 81.27}, "shifts": [{"from": "the substrate's own line", "eV": {"r²SCAN": 0.41, "HSE06": 0.38, "PBEsol": 0.35}, "initial-state_part_in_r²SCAN_eV": 0.34, "final-state_part_in_r²SCAN_eV": 0.07}], "in_r²SCAN": {"bader_charge_without_and_with_the_hole_e": [2.51, 2.93], "correction_for_the_hole's_images_already_included_eV": 2.75}}], "agreement_of_the_functionals": {"shifts_whose_sign_they_agree_on": 3, "shifts_whose_sign_they_disagree_on": 0, "their_mean_span": "0.11 eV, or 8% of the shifts' mean size"}, "clean_face's_top_atoms'_binding_energies_in_r²SCAN_eV": ["Al bonded to 2 F and 2 O, 1.0 Å deep: 81.18", "Al bonded to 2 F and 2 O, 2.4 Å deep: 81.94", "Al bonded to 2 F and 3 O, 1.5 Å deep: 81.08", "Al bonded to F and 4 O, 2.0 Å deep: 82.10", "Al bonded to 4 O and 2 F, 2.7 Å deep: 81.97", "Al bonded to 4 O, 2.9 Å deep: 80.53", "Al bonded to 4 O, 2.7 Å deep: 81.53"], "structure": {"about": "In Å, with z along the outward normal. The atoms with lines are numbered, and the rest of the species and the slab's nearest atoms follow.", "cell_ang": [[10.363, 0.0, 0.0], [-0.074, 10.699, 0.0], [0.0, 0.0, 24.0]], "atoms": ["N1 0.00 0.00 0.00", "C2 -0.49 1.33 0.46", "Al3 0.38 -0.08 -1.97", "C -0.85 -1.09 0.54", "H -0.46 -2.06 0.22", "H -0.88 -1.04 1.63", "H -1.86 -0.98 0.15", "H 0.93 -0.12 0.40", "H 0.17 2.12 0.10", "H -0.54 1.36 1.55", "H -1.48 1.50 0.05", "F 1.78 1.03 -1.55", "O -1.10 -1.08 -2.41", "O 1.46 -1.63 -1.99", "O -0.77 1.34 -2.58", "O 1.36 0.19 -3.89", "F 0.94 4.19 -0.63", "F 1.04 -3.90 -0.26", "Al -2.10 0.24 -3.05", "Al 2.28 -1.43 -3.69", "Al 2.71 1.23 -3.07", "Al -0.63 -2.55 -3.21", "Al 2.17 -3.10 -1.28", "O -0.44 -4.04 -2.32", "Al -0.20 2.76 -3.46", "O 0.79 -2.48 -4.29", "O 3.66 -0.29 -2.93", "O 1.59 2.80 -3.47", "O -3.77 0.79 -2.55", "F -3.81 3.55 -1.74"]}, "run_times": ["the ground state of a slab in VASP, in PBEsol and then r²SCAN and then HSE06, with its answer to a field (113 atoms): 984 s on 16 vCPUs (Intel Xeon).", "a core hole of a slab in VASP, in PBEsol and then r²SCAN and then HSE06, 3 runs (113 atoms): 387 to 435 s each on 16 vCPUs (AMD EPYC, Intel Xeon)."]}